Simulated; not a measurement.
{"formula": "Ni1.75Mg0.25V2O7", "space_group": "P2_1/c", "property": "random alloy", "of": {"alloy": "(Ni1-xMgx)2V2O7", "x": 0.125}, "method": {"name": "r²SCAN+U (U = 2.4 eV on Ni and 1 eV on V) on a special quasirandom cell of 88 atoms, at 0 K and without the entropy of mixing; the gap is HSE06's without spin–orbit coupling, from that cell's highest filled level to its lowest empty one", "program": "The DFT code, and icet 4.0 for the arrangement", "known_error": "In our tests on 44 magnetic insulators of 3d metals, HSE06 missed the measured gap, mostly an edge of absorption, by 0.7 eV on average, and was usually too wide."}, "notes": ["The gap is that of one small arrangement, whose outermost levels may lie on a few atoms, so it can differ in a larger cell.", "In our tests two codes' mixing energies differed by up to 1.3 meV per atom, which here would be 0.07 eV in the interaction parameter.", "r²SCAN+U can choose the wrong magnetic order for an end member, or give one to a crystal that really has none.", "The cell holds only 2 Mg atoms, so it is a rough stand-in for a random alloy.", "The distances are means over each shared site's 6 nearest atoms.", "Mg could take 2 kinds of site, and which it prefers wasn't sought.", "The formation energy is relative to Ni's fitted energy, hcp Mg, V's fitted energy and O₂'s fitted energy."], "values": {"band_gap_eV": 3.9, "mixing_energy_meV_per_atom": 0.0, "interaction_parameter_eV_per_shared_site": 0.002, "formation_energy_eV_per_atom": -2.075, "net_spin_moment_μB_per_atom": 0.0, "mean_sizes_of_spin_moments_in_atomic_spheres_μB": {"Ni": 1.68}, "density_g_per_cm3": 4.28, "volume_Å3_per_atom": 11.39, "volume_above_vegards_law_percent": -0.1, "mean_nearest_neighbour_distances_Å": {"Ni–O": 2.05, "Mg–O": 2.07}}, "structure": {"cell": {"a": 6.541, "b": 8.306, "c": 9.368, "beta": 100.02}, "sites": [[{"Ni": 0.875, "Mg": 0.125}, "4e", 0.1463, 0.1214, 0.4634], [{"Ni": 0.875, "Mg": 0.125}, "4e", 0.3036, 0.1128, 0.1794], ["V", "4e", 0.1942, 0.0191, 0.8129], ["V", "4e", 0.3617, 0.7407, 0.0315], ["O", "4e", 0.0277, 0.0836, 0.2477], ["O", "4e", 0.147, 0.6208, 0.9933], ["O", "4e", 0.169, 0.131, 0.9596], ["O", "4e", 0.2557, 0.1412, 0.6814], ["O", "4e", 0.3203, 0.6258, 0.652], ["O", "4e", 0.3961, 0.6302, 0.3765], ["O", "4e", 0.4276, 0.1268, 0.3953]], "relaxed_in": "r²SCAN+U", "starting_structure": "one between the relaxed Ni2V2O7 and Mg2V2O7, both begun in the structure of Ni2V2O7, which is a measured one from the Crystallography Open Database"}, "ground_state": {"method": "r²SCAN+U", "program": "dft", "energy_above_hull_meV_per_atom": 0}, "notes_on_the_results": {"notes": ["The cell's spins were started in the antiferromagnetic order that was found for Ni2V2O7. No other start was tried, so a lower state may exist, and a real alloy's spins may be disordered. The mixing energy is taken from each end member's own lowest state, which for Mg2V2O7 has no moments.", "The search for the arrangement kept half of the Mg atoms on the sites of each direction of spin, as a random alloy has them on average. The cell is partly ordered, since its pairs' correlations miss a random alloy's by up to 0.44, so its mixing energy may differ from a random alloy's.", "The structure is the supercell's average, in Ni2V2O7's symmetry, and the atoms lie up to 0.04 Å from its sites. A learned potential took the relaxation's first steps, and DFT finished it."]}, "run_times": {"this_property": ["The learned potential PET-OMat, first guess at the structure, which DFT may not use, 2 runs (44 atoms): 14 to 20 s each on 4 vCPUs (AMD EPYC).", "r²SCAN+U single point, 3 runs (44 atoms, spin-polarised): from 74 s (24 k-points) to 4.3 min (72 k-points) on 4 vCPUs, summing to 8.6 min.", "r²SCAN+U single point, 57 runs: from 7 s (44 atoms, 24 k-points, light settings) to 10 min (88 atoms, 48 k-points, spin-polarised) on 16 vCPUs, summing to 36 min.", "r²SCAN+U relaxation, 2 runs (spin-polarised): 58 s (44 atoms, 24 k-points, 6 steps) and 6.4 min (88 atoms, 18 k-points, 5 steps) on 16 vCPUs (Intel Xeon).", "r²SCAN+U single point with band energies (44 atoms, 72 k-points, bands at 72 k-points, spin-polarised): 7 s on one H100 GPU.", "r²SCAN+U single point with band energies (44 atoms, 72 k-points, bands at 17 k-points, spin-polarised): 3.8 min on 4 vCPUs (AMD EPYC 9R45).", "r²SCAN+U single point with band energies, 3 runs (spin-polarised): from 63 s (44 atoms, 72 k-points, bands at 20 k-points) to 39 min (88 atoms, 48 k-points, bands at 37 k-points) on 16 vCPUs, summing to 47 min.", "r²SCAN+U single point, 2 runs (44 atoms): 18 s (72 k-points) and 19 s (24 k-points, spin-polarised) on 16 vCPUs (AMD EPYC).", "r²SCAN+U relaxation (44 atoms, 24 k-points, 6 steps): 25 s on 16 vCPUs (AMD EPYC).", "r²SCAN+U single point with band energies, 3 runs (44 atoms, 72 k-points): from 21 s (bands at 34 k-points) to 36 s (bands at 71 k-points) on 16 vCPUs (AMD EPYC), summing to 87 s.", "The learned potential PET-OMat, relaxations of the shaken end members, with the choice of their supercell (88 atoms): 72 s on 4 vCPUs (AMD EPYC).", "icet and the learned potential PET-OMat, search for a special quasirandom structure, and its relaxation to start DFT from, 2 runs (88 atoms): 63 to 72 s each on 4 vCPUs (AMD EPYC).", "HSE06 single point (88 atoms, 8 k-points, spin-polarised): 6.7 min on 32 vCPUs (Intel Xeon).", "Together these used 29 vCPU-hours and 7 s of an H100.", "Its runs, timed or not, include those on its pure end members."]}}